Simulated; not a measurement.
{"formula": "CsSrBr2Cl", "space_group": "P4/mbm", "property": "effective masses", "method": {"name": "r²SCAN+rVV10 without spin–orbit coupling or phonons, as the bare bands' conductivity masses, averaged over each edge's carriers at 300 K", "program": "The DFT code and BoltzTraP2 26.3.1", "known_error": "We have no test on bands as narrow as its holes', whose masses depend strongly on the functional, and whose real carriers often hop as small polarons, while in our tests the electrons' masses of 12 semiconductors were 8% off HSE06's."}, "notes": ["A carrier's mass is the harmonic mean over directions.", "The distance to the next band is the least at one k-point, among the states within 0.1 eV of the edge.", "The remaining notes are on the crystal's structure and ground state.", "The gap of a halide in r²SCAN+rVV10 is typically 25 to 35% too narrow, by our tests."], "caution": "Some of these results are doubtful; see the notes after them.", "values": {"electron_mass_mₑ": 0.39, "electron_masses_by_direction_mₑ": {"in the ab plane": 0.38, "along c": 0.41}, "electron_density_of_states_mass_mₑ": 0.38, "effective_density_of_conduction_states_at_300_K_per_cm3": 6e+18, "conduction_bottom_at": "Γ", "distance_to_the_next_conduction_band_eV": 0.64, "hole_mass_mₑ": 4.1, "hole_masses_by_direction_mₑ": {"in the ab plane": 4.0, "along c": 4.2}, "hole_density_of_states_mass_mₑ": 6.9, "effective_density_of_valence_states_at_300_K_per_cm3": 4.5e+20, "valence_top_at": "Z", "distance_to_the_next_valence_band_eV": 0.0}, "structure": {"cell": {"a": 8.263, "c": 5.687}, "sites": [["Cs", "2c", 0, 0.5, 0.5], ["Sr", "2a", 0, 0, 0], ["Br", "4g", 0.1968, 0.6968, 0], ["Cl", "2b", 0, 0, 0.5]], "relaxed_in": "r²SCAN+rVV10", "starting_structure": "a calculated one, made by putting other elements into a structure from the Materials Project or the Crystallography Open Database and relaxing it with the learned potential PET-OMat"}, "ground_state": {"method": "r²SCAN+rVV10", "program": "dft", "energy_above_hull_meV_per_atom": 46, "magnetic_order": "none"}, "notes_on_the_results": {"notes": ["With spin–orbit coupling the valence top is at Γ, so the holes' masses may differ from these."]}, "run_times": {"this_property": ["r²SCAN+rVV10 single point with band energies (10 atoms, 24 k-points, bands at 24 k-points): 14 s on 4 vCPUs (AMD EPYC).", "r²SCAN+rVV10 single point with band energies, 5 runs (10 atoms, 24 k-points): from 6 s (bands at 127 k-points) to 17 s (bands at 320 k-points) on 16 vCPUs (Intel Xeon), summing to 57 s.", "BoltzTraP2, band interpolation and Boltzmann transport (10 atoms, 9 bands, 430 irreducible k-points): 6 s on 4 vCPUs (AMD EPYC).", "Together these used 17 vCPU-minutes."]}}